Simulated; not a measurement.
{"formula": "Ba2InOsO6", "space_group": "Fm-3m", "property": "band gap", "method": {"name": "HSE06, without phonons or spin–orbit coupling", "program": "dft", "known_error": "In our one test on a magnet of a 4d or 5d metal HSE06's gap was about 2 eV wider than the measured one, and in 44 magnetic insulators of 3d metals it missed by 0.7 eV on average."}, "notes": ["Whether the gap is direct is judged in the zone of the magnetic cell, which is twice as large as the crystal's primitive cell and folds its bands.", "Spin–orbit coupling, which is left out, may change this gap.", "The remaining notes are on the crystal's structure and ground state.", "The magnetic orders were compared without spin–orbit coupling, which is strong on Os, and can change which is lowest.", "r²SCAN can choose the wrong magnetic order, or give one to a crystal that really has none."], "structure": {"cell": {"a": 8.237}, "sites": [["Ba", "8c", 0.25, 0.25, 0.25], ["In", "4a", 0, 0, 0], ["Os", "4b", 0.5, 0.5, 0.5], ["O", "24e", 0.2608, 0, 0]], "relaxed_in": "r²SCAN", "starting_structure": "a calculated one from the Materials Cloud three-dimensional crystals database, as copied in the data set Massive Atomic Diversity"}, "values": {"band_gap_eV": 2.41, "gap_type": "indirect", "least_direct_gap_eV": 2.63, "band_gap_with_spin_orbit_eV": null}, "ground_state": {"method": "r²SCAN", "program": "dft", "energy_above_hull_meV_per_atom": 0, "band_gap_eV": 1.17, "band_gap_with_spin_orbit_eV": 1.17, "magnetic_order": "antiferromagnetic"}, "notes_on_the_results": {"notes": ["HSE06 with spin–orbit coupling isn't set up here for magnets. The change that the coupling makes in r²SCAN would leave a gap of 2.41 eV, but what it does to this partly filled shell there needn't hold in HSE06."]}, "run_times": {"this_property": ["HSE06 single point with band energies (20 atoms, 32 k-points, bands at 1 k-point, spin-polarised): 41 s on 16 vCPUs (AMD EPYC)."]}}